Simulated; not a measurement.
{"formula": "Hf7ZrO16", "space_group": "P1", "property": "lattice thermal conductivity", "of": {"temperature_K": 600}, "method": {"name": "the phonons' Boltzmann equation with three-phonon, four-phonon and isotope scattering, and wave-like tunnelling between branches, on forces from r²SCAN", "program": "The DFT code, phono3py 4.13 and FourPhonon 1.3, with our own scripts for the force constants", "known_error": "In our test of r²SCAN near 300 K on 44 crystals that are bonded in three dimensions, it lay typically 13% above single crystals' measured values and 50% above polycrystals', and one in ten was off by a factor of 2."}, "notes": ["The conductivity is the ordered model's. Scattering by disorder is left out, so the disordered alloy's may be several times lower, above all where it mixes unlike masses.", "The conductivity is a mean over directions, for the perfect lattice as it is at 0 K, whether or not that survives to this temperature.", "The force constants were fitted to the forces in 296 randomly displaced supercells, with Born charges found by perturbation theory with r²SCAN.", "The strongest bonds set the cubic forces' share, which says little of a loosely held atom.", "The carriers' medians are weighted by the heat that each mode carries, and that of the free path needn't be the product of the other two. These medians follow whichever modes still carry the heat, so more scattering can raise them.", "Branches are counted from the lowest at each wavevector.", "The phonons' mesh has 245 wavevectors, and a listed mode's share of the heat is that of all its equivalent wavevectors together. The modes nearest Γ also stand for the longer waves that the mesh misses, so their shares, and those of the lowest frequencies, depend on the mesh.", "Tunnelling between branches is in the conductivity, and is left out of the shares of the heat and of the medians.", "The grains' walls are taken to scatter every phonon. The values by axis within one grain have the bulk crystal's tunnelling.", "An element's sites are numbered in the order in which the structure lists them.", "Wavevectors q are in the reciprocal axes of the conventional cell.", "The values leave out spin–orbit coupling.", "The remaining notes are on the crystal's structure and ground state.", "The gap in r²SCAN is typically 20 to 30% too narrow, by our tests."], "structure": {"cell": {"a": 7.137, "b": 7.146, "c": 7.276, "alpha": 119.25, "beta": 119.16, "gamma": 90.33}, "sites": [["Hf", "1a", 0, 0, 0], ["Hf", "1a", 0.0167, 0.0165, 0.4999], ["Hf", "1a", 0.0326, 0.5323, 0.5653], ["Hf", "1a", 0.0493, 0.5493, 0.065], ["Hf", "1a", 0.4997, 0.4991, 0.0001], ["Hf", "1a", 0.5324, 0.0313, 0.5646], ["Hf", "1a", 0.5497, 0.0486, 0.0646], ["Zr", "1a", 0.5174, 0.5161, 0.5013], ["O", "1a", 0.0004, 0.8604, 0.6645], ["O", "1a", 0.1216, 0.3709, 0.7642], ["O", "1a", 0.1782, 0.928, 0.3012], ["O", "1a", 0.1861, 0.5481, 0.398], ["O", "1a", 0.3207, 0.1787, 0.1639], ["O", "1a", 0.3693, 0.7268, 0.8975], ["O", "1a", 0.389, 0.1384, 0.8005], ["O", "1a", 0.4096, 0.6602, 0.2634], ["O", "1a", 0.5011, 0.359, 0.6654], ["O", "1a", 0.6224, 0.8726, 0.7653], ["O", "1a", 0.6784, 0.4272, 0.2992], ["O", "1a", 0.6877, 0.0481, 0.3991], ["O", "1a", 0.8202, 0.6811, 0.1643], ["O", "1a", 0.8688, 0.2279, 0.8988], ["O", "1a", 0.8918, 0.6402, 0.802], ["O", "1a", 0.9104, 0.1598, 0.2646]], "relaxed_in": "r²SCAN", "starting_structure": "an ordered model of a disordered alloy, made by putting other elements into a structure from the Materials Project or the Crystallography Open Database and relaxing it with the learned potential PET-OMat"}, "values": {"conductivity_W_per_m_K": 4.7, "conductivity_by_axis_W_per_m_K": {"a": 4.8, "b": 4.8, "c": 4.3}, "principal_conductivities_W_per_m_K": [4.3, 4.7, 5.2], "isotopically_pure_conductivity_W_per_m_K": 4.7, "conductivity_in_100_nm_grains_W_per_m_K": 3.7, "conductivity_by_axis_within_one_100_nm_grain_W_per_m_K": {"a": 3.7, "b": 3.7, "c": 3.5}, "frequency_below_which_heat_is_carried_in_100_nm_grains_cm-1": {"50%": 78, "90%": 403}, "percent_of_heat_by_the_lowest_three_branches_in_100_nm_grains": 63, "lattice_thermal_diffusivity_mm2_per_s": 1.4, "isochoric_heat_capacity_MJ_per_m3_K": 3.43, "heat_carriers": {"median_free_path_nm": 24, "median_speed_km_per_s": 3.0, "median_lifetime_ps": 6.8, "percent_of_heat_capacity_that_carries_half_the_heat": 0.61}, "frequency_below_which_heat_is_carried_cm-1": {"50%": 64, "90%": 313}, "percent_of_heat_by_frequency_cm-1": {"0 to 50": 34, "50 to 100": 39, "100 to 150": 7, "150 to 200": 6, "200 to 250": 2, "250 to 300": 1, "300 to 350": 1, "350 to 400": 2, "400 to 450": 2, "450 to 500": 1, "over 500": 4}, "percent_of_heat_by_branch": {"1": 25, "2": 29, "3": 18, "4": 2, "5": 1, "6": 1, "7 to 72": 24}, "modes_that_carry_the_most_heat": [{"branch": 2, "at": "q = (0, 1/7, 0)", "equivalent_wavevectors": 2, "frequency_cm-1": 29, "speed_km_per_s": 3.6, "lifetime_ps": 45, "percent_of_heat": 3.1}, {"branch": 1, "at": "q = (1/7, 0, 0)", "equivalent_wavevectors": 2, "frequency_cm-1": 27, "speed_km_per_s": 3.3, "lifetime_ps": 50, "percent_of_heat": 2.9}, {"branch": 1, "at": "q = (0, 1/7, 0)", "equivalent_wavevectors": 2, "frequency_cm-1": 27, "speed_km_per_s": 3.3, "lifetime_ps": 50, "percent_of_heat": 2.8}, {"branch": 3, "at": "q = (1/7, −1/7, 0)", "equivalent_wavevectors": 2, "frequency_cm-1": 60, "speed_km_per_s": 6.1, "lifetime_ps": 14, "percent_of_heat": 2.8}, {"branch": 2, "at": "q = (1/7, 0, 0)", "equivalent_wavevectors": 2, "frequency_cm-1": 29, "speed_km_per_s": 3.5, "lifetime_ps": 42, "percent_of_heat": 2.8}, {"branch": 3, "at": "q = (1/7, 0, 0)", "equivalent_wavevectors": 2, "frequency_cm-1": 48, "speed_km_per_s": 5.9, "lifetime_ps": 11, "percent_of_heat": 2.0}, {"branch": 3, "at": "q = (0, 1/7, 0)", "equivalent_wavevectors": 2, "frequency_cm-1": 49, "speed_km_per_s": 5.9, "lifetime_ps": 11, "percent_of_heat": 2.0}, {"branch": 3, "at": "q = (1/7, 1/7, −1/5)", "equivalent_wavevectors": 2, "frequency_cm-1": 65, "speed_km_per_s": 6.0, "lifetime_ps": 8.2, "percent_of_heat": 1.9}], "heat_capacity_weighted_anharmonic_linewidth_percent_of_frequency": 3.9, "cubic_forces_at_classical_thermal_displacements_percent_of_harmonic": 17, "four_phonon_percent_of_heat_carrying_phonons_scattering": 5, "tunnelling_percent_of_conductivity": 19}, "ground_state": {"method": "r²SCAN", "program": "dft", "energy_above_hull_meV_per_atom": 20, "magnetic_order": "none"}, "notes_on_the_results": {"notes": ["The direction of the lowest principal value lies 16° from c.", "The conductivity would be 5% higher without four-phonon scattering, and unchanged in the relaxation-time approximation.", "Our own correction for the longest sound waves, which phono3py's mesh samples poorly, gives 14% of the conductivity.", "Tunnelling isn't calculated again for the mean values without four-phonon scattering, with one isotope of each element and in grains, but is held at 0.88 W/(m K).", "By the fitted force constants, the lowest optical mode at Γ is 105 cm⁻¹, with 97% of its kinetic energy on Hf (28% on Hf4 and 25% on Hf7); and the lowest mode of the waves that double the cell, at q = (0, 1/2, 0), is 77 cm⁻¹, with 93% of its kinetic energy on Hf (26% on Hf2 and 19% on Hf7).", "A separate calculation of its harmonic spectrum, by frozen waves, found no imaginary mode at its own wavevectors."]}, "run_times": {"this_property": ["Drawing of randomly displaced supercells: 9 s on 4 vCPUs (Intel Xeon).", "r²SCAN single point, 189 runs: from 17 s (96 atoms, 2 k-points) to 4.1 min (120 atoms, 4 k-points) on 4 vCPUs, summing to 2.6 h.", "r²SCAN single point, 111 runs: from 12 s (120 atoms, 2 k-points) to 2.0 min (120 atoms, 9 k-points) on 16 vCPUs, summing to 45 min.", "r²SCAN DFPT permittivity and Born charges with their ground state (24 atoms, 48 k-points, further k-points of its own for the field's response): 5 s on one H100 GPU.", "phono3py and FourPhonon, phonon Boltzmann transport with three-phonon scattering and randomly sampled four-phonon processes, after a fit of force constants to given forces (24 atoms, 245 three-phonon q-points): 99 min on 16 vCPUs (Intel Xeon).", "Together these used 49 vCPU-hours and 5 s of an H100."]}}